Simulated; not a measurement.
{"formula": "Cu3Co3Te8", "space_group": "R-3m", "property": "band gap", "method": {"name": "HSE06, without phonons or spin–orbit coupling, but for the values that name the coupling", "program": "dft", "known_error": "In our tests HSE06 closed several narrow gaps, of up to 0.3 eV, and an optical one of 0.75 eV. A zero can also be false where the real crystal has a lower symmetry."}, "notes": ["The calculation keeps the crystal's symmetry, so it could miss a gap that needs orbitals or charges to order, or atoms to pair."], "values": {"band_gap_eV": 0.0, "band_gap_with_spin_orbit_eV": 0.0}, "structure": {"cell": {"a": 7.581, "c": 18.922}, "sites": [["Cu", "3a", 0, 0, 0], ["Cu", "6c", 0, 0, 0.374], ["Co", "9d", 0.5, 0, 0.5], ["Te", "6c", 0, 0, 0.2379], ["Te", "18h", 0.1538, 0.8462, 0.091]], "relaxed_in": "r²SCAN", "starting_structure": "a guess, made by putting other elements into a known structure and scaling its cell"}, "ground_state": {"method": "r²SCAN", "program": "dft", "energy_above_hull_meV_per_atom": 28, "band_gap_eV": 0.0, "band_gap_with_spin_orbit_eV": 0.0, "magnetic_order": "none"}, "notes_on_the_results": {"notes": ["When HSE06 is made self-consistent with spin–orbit coupling, there is still no gap."]}, "run_times": {"this_property": ["HSE06 single point with band energies (14 atoms, 4×4×4 k-mesh, bands at 4 k-points): 77 s on 16 vCPUs (AMD EPYC).", "HSE06 single point (14 atoms, 4×4×4 k-mesh): 30 s on 16 vCPUs (AMD EPYC).", "r²SCAN+SOC single point with band energies (14 atoms, 108 k-points, with a search for the band edges over many further k-points): 25 s on 16 vCPUs (AMD EPYC).", "HSE06+SOC single point with band energies (14 atoms, 4×4×4 k-mesh, bands at 3 k-points): 12 min on 16 vCPUs (AMD EPYC).", "Together these used 3.7 vCPU-hours."]}}